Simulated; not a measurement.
{"formula": "MgCuGa", "space_group": "Imma", "property": "plasma frequency and Fermi velocity", "method": {"name": "r²SCAN", "program": "The DFT code and BoltzTraP2 26.3.1", "known_error": "In our tests on 28 metals, its plasma frequencies missed the measured ones by 13% in the median and were mostly too high, most of all in the magnets Fe and FeSn, at 1.7 and 2.6 times the measured."}, "notes": ["BoltzTraP2 interpolated the bands from 865 irreducible k-points. The sums over the Fermi surface are at 300 K, without spin–orbit coupling. The plasma frequency is Drude's, unscreened. All electrons are taken to have one mean free path λ, which isn't calculated. Correlations that make electrons heavier are left out."], "values": {"plasma_frequency_eV": 6.18, "rms_fermi_velocity_1e5_m_per_s": 9.5, "resistivity_times_mean_free_path_1e-16_ohm_m2": 13.1, "lowest_plasma_frequency_eV": 5.68, "highest_plasma_frequency_eV": 6.7, "resistivity_times_mean_free_path_along_best_axis_1e-16_ohm_m2": 11.0, "resistivity_times_mean_free_path_along_worst_axis_1e-16_ohm_m2": 15.9}, "structure": {"cell": {"a": 5.092, "b": 5.186, "c": 6.98}, "sites": [["Mg", "4e", 0, 0.25, 0.619], ["Cu", "4c", 0.25, 0.25, 0.25], ["Ga", "4a", 0, 0, 0]], "relaxed_in": "r²SCAN", "starting_structure": "a calculated one from the Alexandria database"}, "ground_state": {"method": "r²SCAN", "program": "dft", "energy_above_hull_meV_per_atom": 19, "magnetic_order": "none"}, "notes_on_the_results": {"notes": ["The plasma frequency is 6.70 eV along b, 6.12 along c and 5.68 along a, with a root mean square of 6.18. On their own k-mesh, these sums have 0.25 states per eV and atom at the Fermi level.", "The resistivity times λ is 11.0 × 10⁻¹⁶ Ω m² along b, 13.3 along c and 15.9 along a, with a harmonic mean of 13.1.", "The remaining notes are on the crystal's structure and ground state.", "The crystal lies 19 meV per atom above another structure of this formula, one from our own calculations in space group Cmcm."]}, "run_times": {"this_property": ["r²SCAN single point with band energies, 3 runs (6 atoms, 8×8×8 k-mesh): from 13 s (bands at 125 k-points) to 22 s (bands at 320 k-points) on 4 vCPUs (AMD EPYC), summing to 54 s.", "r²SCAN single point with band energies, 2 runs (6 atoms, 8×8×8 k-mesh): 7 s (bands at 343 k-points) and 8 s (bands at 865 k-points) on 16 vCPUs (AMD EPYC).", "BoltzTraP2, band interpolation and Boltzmann transport, 3 runs (6 atoms): from 8 s (3 bands, 125 irreducible k-points) to 13 s (4 bands, 343 irreducible k-points) on 4 vCPUs (AMD EPYC), summing to 31 s.", "Together these used 9.7 vCPU-minutes."]}}